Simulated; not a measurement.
{"formula": "Y2ZrSb3", "space_group": "I4/mmm", "property": "plasma frequency and Fermi velocity", "method": {"name": "r²SCAN+rVV10", "program": "The DFT code and BoltzTraP2 26.3.1", "known_error": "In our tests on 28 metals, its plasma frequencies missed the measured ones by 13% in the median and were mostly too high, most of all in the magnets Fe and FeSn, at 1.7 and 2.6 times the measured."}, "notes": ["BoltzTraP2 interpolated the bands from 712 irreducible k-points. The sums over the Fermi surface are at 300 K, without spin–orbit coupling. The plasma frequency is Drude's, unscreened. All electrons are taken to have one mean free path λ, which isn't calculated. Correlations that make electrons heavier are left out."], "values": {"plasma_frequency_eV": 3.67, "rms_fermi_velocity_1e5_m_per_s": 6.55, "resistivity_times_mean_free_path_1e-16_ohm_m2": 24.2, "lowest_plasma_frequency_eV": 3.61, "highest_plasma_frequency_eV": 3.79, "resistivity_times_mean_free_path_along_best_axis_1e-16_ohm_m2": 23.9, "resistivity_times_mean_free_path_along_worst_axis_1e-16_ohm_m2": 24.3}, "structure": {"cell": {"a": 4.281, "c": 18.114}, "sites": [["Y", "4e", 0, 0, 0.3323], ["Zr", "2a", 0, 0, 0], ["Sb", "2b", 0, 0, 0.5], ["Sb", "4e", 0, 0, 0.1621]], "relaxed_in": "r²SCAN+rVV10", "starting_structure": "a calculated one from the Alexandria database"}, "ground_state": {"method": "r²SCAN+rVV10", "program": "dft", "energy_above_hull_meV_per_atom": 67, "magnetic_order": "none"}, "notes_on_the_results": {"notes": ["The plasma frequency is 3.61 eV in the ab plane and 3.79 along c, with a root mean square of 3.67. On their own k-mesh, these sums have 0.33 states per eV and atom at the Fermi level.", "The resistivity times λ is 24.3 × 10⁻¹⁶ Ω m² in the ab plane and 23.9 along c, with a harmonic mean of 24.2."]}, "run_times": {"this_property": ["r²SCAN+rVV10 single point with band energies, 2 runs (6 atoms, 243 k-points): 12 s (bands at 60 k-points) and 13 s (bands at 108 k-points) on 4 vCPUs (Intel Xeon).", "r²SCAN+rVV10 single point with band energies, 5 runs (6 atoms, 243 k-points): from 7 s (bands at 320 k-points) to 21 s (bands at 712 k-points) on 16 vCPUs (Intel Xeon), summing to 63 s.", "BoltzTraP2, band interpolation and Boltzmann transport, 4 runs (6 atoms, 6 bands): from 4 s (302 irreducible k-points) to 7 s (712 irreducible k-points) on 4 vCPUs (AMD EPYC), summing to 21 s.", "Together these used 20 vCPU-minutes."]}}